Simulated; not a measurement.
{"formula": "Ca2Pt8P", "space_group": "Amm2", "property": "optical response and colour of a metal", "method": {"name": "r²SCAN", "program": "dft", "known_error": "In our tests on 21 metals, its reflectance near 633 nm missed the measured one by 4 percentage points in the median, but by 19 to 28 in copper, TiN and AuAl₂, and in an earlier test by 38 in VN."}, "notes": ["The spectrum is that of independent particles, without local fields or spin–orbit coupling. The free electrons' damping isn't calculated, but taken as 0.1 eV. The transitions between bands are smeared by 0.1 eV, and their lifetimes, which would smooth peaks and dips, are left out.", "A reflectance is a flat surface's at normal incidence, and the colour is that of its mirror reflection in daylight. They and ε are means over polarisations. The film is free-standing and has that mean ε, and the sunlight is AM1.5G. The sphere is far smaller than the wavelength, and a value for a range is a mean over photon energy.", "The lowest plasmon is taken as the first energy at which ε₁ rises through zero with an ε₂ under 2, or under 5 if that zero is sharp."], "values": {"unscreened_plasma_energy_of_free_electrons_eV": 3.75, "least_unscreened_plasma_energy_over_polarisations_eV": 2.68, "polarisation_of_plasmon_and_onset": "along a", "lowest_plasmon_eV": null, "interband_onset_eV": null, "reflectance_percent": {"450 nm": 56, "550 nm": 61, "633 nm": 63, "650 nm": 63}, "permittivity_at_633_nm": {"ε1": -7.7, "ε2": 24}, "interband_ε2": {"0.5 eV": 83, "0.75 eV": 52, "1 eV": 46, "1.25 eV": 38, "1.5 eV": 32, "2 eV": 23, "3 eV": 13, "5 eV": 5.7}, "plasmonic_quality_−ε1/ε2_at_633_nm": 0.33, "colour_CIELAB": {"L*": 82, "a*": 0, "b*": 4, "C*": 4}, "sunlight_absorbed_by_an_opaque_piece_percent": 36, "daylight_through_a_10_nm_film_percent": 22, "width_of_hyperbolic_range_eV": 0.0, "absorption_of_a_small_sphere_in_water_um2_per_um3": {"400 to 700 nm": 16, "700 to 1350 nm": 4.1}, "mean_interband_ε2_from_800_to_2500_nm": 47}, "structure": {"cell": {"a": 4.245, "b": 17.352, "c": 5.377}, "sites": [["Ca", "4d", 0, 0.1219, 0], ["Pt", "2a", 0, 0, 0.4884], ["Pt", "2b", 0.5, 0, 0.8659], ["Pt", "4d", 0, 0.2007, 0.5015], ["Pt", "4e", 0.5, 0.1095, 0.4965], ["Pt", "4e", 0.5, 0.2479, 0.757], ["P", "2b", 0.5, 0, 0.2708]], "relaxed_in": "r²SCAN", "starting_structure": "a calculated one, made by putting other elements into a structure from the Materials Project or the Crystallography Open Database and relaxing it with the learned potential PET-OMat"}, "ground_state": {"method": "r²SCAN", "program": "dft", "energy_above_hull_meV_per_atom": 0, "magnetic_order": "none"}, "notes_on_the_results": {"notes": ["The free electrons' plasma energy is 3.75 eV (4.8 along a, 2.7 along b and 3.5 along c). The plasmon is given for light polarised along a, where the crystal conducts best. That polarisation's ε₁ first rises through zero at 6.37 eV, but with an ε₂ of 3.6 that is too damped to count as a plasmon. With such a loss a zero counts only if its width is under a fifth of its energy, and this one's width is 5.71 eV. That polarisation has no plasmon up to 24 eV.", "For light polarised along a, the ε₂ of the transitions between bands is already over 1 at 0.3 eV, the lowest energy that is looked at, so no onset is given.", "The absorption of a small sphere of it in water has no strong, clear peak between 0.5 and 5 eV, but rises to 80 μm² per μm³ by 5 eV. The sphere's plasmon needs ε₁ near −3.5 and a small ε₂.", "From 6.27 eV to 6.77 eV, ε₁ is negative for one polarisation and positive for another, and that is the widest of several such stretches. But to count as hyperbolic it has to be larger in size than ε₂ in both, and no such range is 0.05 eV wide. Within that stretch it comes nearest at 6.56 eV, where ε is 0.30 + 3.6i along a, −0.35 + 4.0i along b and 0.36 + 4.2i along c."]}, "run_times": {"this_property": ["r²SCAN single point with independent-particle optics (11 atoms, 320 k-points, 160-point k-mesh for the optics, 196 bands, k·p interpolation between the k-points): 3.6 min on 4 vCPUs (AMD EPYC)."]}}